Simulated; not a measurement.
{"formula": "Ag2Be2F7", "space_group": "C2/m", "property": "magnetic ordering temperature, exchange couplings and magnons", "method": {"name": "r²SCAN fit to collinear orders' energies, with a classical Monte Carlo", "program": "The DFT code and UppASD 6.0.2", "known_error": "Our tests had too few crystals with such spins to give its error."}, "notes": ["The couplings are from the energies of collinear orders, with the relaxed crystal held. 20 runs were made, in cells of up to 22 atoms. The k-meshes have 72 to 150 points.", "The Curie–Weiss temperature is much rougher than an ordering temperature, and can have the wrong sign where couplings compete.", "A coupling's neighbours are the number of such pairs that an atom of its first site has, on average.", "With the same couplings, quantum spins S would have mean-field and Curie–Weiss temperatures (S + 1)/S times as large as these classical ones.", "The remaining notes are on the crystal's structure and ground state.", "r²SCAN can choose the wrong magnetic order, or give one to a crystal that really has none."], "caution": "Some of these results are doubtful; see the notes after them.", "values": {"neel_temperature_K": 26, "mean_field_temperature_K": 252, "curie_weiss_temperature_K": 216, "model_keeps_the_order": true, "magnon_bandwidth_meV": 506, "fastest_magnon_speed_km_per_s": 22, "mean_spins_with_what_they_induce_μB": {"Ag": 0.5}, "chief_couplings": [{"pair": "Ag–Ag", "distance_Å": 3.64, "neighbours": 1, "spins": "parallel", "J_meV": 57.7}, {"pair": "Ag–Ag", "distance_Å": 5.02, "neighbours": 2, "spins": "opposed", "J_meV": -2.3}, {"pair": "Ag–Ag", "distance_Å": 5.5, "neighbours": 1, "spins": "parallel", "J_meV": 2.8}]}, "structure": {"cell": {"a": 7.134, "b": 9.136, "c": 4.452, "beta": 104.9}, "sites": [["Ag", "4g", 0, 0.3008, 0], ["Be", "4i", 0.2007, 0, 0.4195], ["F", "2c", 0, 0, 0.5], ["F", "4i", 0.3636, 0, 0.731], ["F", "8j", 0.2206, 0.1399, 0.238]], "relaxed_in": "r²SCAN", "starting_structure": "a calculated one from the Alexandria database"}, "ground_state": {"method": "r²SCAN", "program": "dft", "energy_above_hull_meV_per_atom": 13, "magnetic_order": "antiferromagnetic"}, "notes_on_the_results": {"notes": ["They are fitted to E = −Σ J e·e over pairs of unit vectors, so a positive J favours parallel spins. There are 7 couplings, out to 5.8 Å, which take in those of longer bonds. Of the couplings, 4 are too small to tell from none, and taken as none. The fit misses the energies by 2.0 meV per spin, where those energies span 67 meV per spin. So large a misfit could hide weak couplings that matter, so the results are rough. Divalent silver is like divalent copper, for which KCuF₃ came out over four times too warm, and it has hardly been tested here.", "All of one atom's couplings add up to: Ag +65.0 meV. In such a sum each counts as positive where it favours this order. In the model, parallel spins lie 4.5 meV per spin above this order, with the structure held.", "In the model this order is stable against every small turn, so no spiral, canting or other order lies lower.", "In one direction its order has next to no stiffness, since its layers or chains are hardly coupled or since couplings cancel, and a lone layer or chain of such spins never quite orders. So the Monte Carlo's figure is only an estimate: the temperature at which the order spreads across the finite sample that was simulated, or across one of its layers. Whether and where the real crystal orders would depend on its anisotropy and on quantum fluctuations, which are left out.", "The magnons are from linear spin-wave theory without anisotropy. The long waves' speed in the slowest direction couldn't be settled. The highest magnons lie above this calculation's gap of about 0.35 eV, though the theory assumes that they lie far below the electrons' own excitations. So their bandwidth may be far too high.", "The remaining notes are on the crystal's structure and ground state.", "Without a U, the gap in r²SCAN of a compound with moments on an open d shell can be several times too narrow."]}, "run_times": {"this_property": ["r²SCAN single point, 18 runs (22 atoms, spin-polarised): from 5 s (75 k-points) to 38 s (80 k-points) on 16 vCPUs, summing to 5.5 min.", "r²SCAN single point, 2 runs (11 atoms, 150 k-points, spin-polarised): 12 to 46 s each on 4 vCPUs.", "UppASD, classical Heisenberg Monte Carlo temperature scan with the model's ground state and spin waves (4 spins and 8 couplings per cell, supercells of some thousands of spins): 18 s on 16 vCPUs (Intel Xeon).", "Together these used 97 vCPU-minutes."]}}